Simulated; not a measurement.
{"formula": "AgAu5Zn6", "space_group": "Cmmm", "property": "plasma frequency and Fermi velocity", "method": {"name": "r²SCAN", "program": "The DFT code and BoltzTraP2 26.3.1", "known_error": "In our tests on 28 metals, its plasma frequencies missed the measured ones by 13% in the median and were mostly too high, most of all in the magnets Fe and FeSn, at 1.7 and 2.6 times the measured."}, "notes": ["BoltzTraP2 interpolated the bands from 3381 irreducible k-points. The sums over the Fermi surface are at 300 K, without spin–orbit coupling. The plasma frequency is Drude's, unscreened. All electrons are taken to have one mean free path λ, which isn't calculated. Correlations that make electrons heavier are left out."], "structure": {"cell": {"a": 4.412, "b": 13.269, "c": 6.399}, "sites": [["Ag", "2a", 0, 0, 0], ["Au", "2d", 0, 0, 0.5], ["Au", "4i", 0, 0.3415, 0], ["Au", "4j", 0, 0.3312, 0.5], ["Zn", "4l", 0, 0.5, 0.26], ["Zn", "8n", 0, 0.1691, 0.246]], "relaxed_in": "r²SCAN", "starting_structure": "a calculated one from the Alexandria database"}, "values": {"plasma_frequency_eV": 8.49, "rms_fermi_velocity_1e5_m_per_s": 13.6, "resistivity_times_mean_free_path_1e-16_ohm_m2": 9.57, "lowest_plasma_frequency_eV": 8.3, "highest_plasma_frequency_eV": 8.75, "resistivity_times_mean_free_path_along_best_axis_1e-16_ohm_m2": 9.07, "resistivity_times_mean_free_path_along_worst_axis_1e-16_ohm_m2": 9.99}, "ground_state": {"method": "r²SCAN", "program": "dft", "energy_above_hull_meV_per_atom": 8, "magnetic_order": "none"}, "notes_on_the_results": {"notes": ["The plasma frequency is 8.75 eV along a, 8.42 along c and 8.30 along b, with a root mean square of 8.49. On their own k-mesh, these sums have 0.23 states per eV and atom at the Fermi level.", "The resistivity times λ is 9.07 × 10⁻¹⁶ Ω m² along a, 9.70 along c and 9.99 along b, with a harmonic mean of 9.57.", "The remaining notes are on the crystal's structure and ground state.", "The crystal's relaxation began in space group C2/m with 12 atoms in the primitive cell, and ended within 0.03 Å of the higher symmetry of space group Cmmm."]}, "run_times": {"this_property": ["r²SCAN single point with band energies, 15 runs (12 atoms, 216 k-points): from 10 s (bands at 192 k-points) to 38 s (bands at 320 k-points) on 16 vCPUs, summing to 5.6 min.", "BoltzTraP2, band interpolation and Boltzmann transport, 4 runs (12 atoms, 8 bands): from 15 s (1,222 irreducible k-points) to 17 s (478 irreducible k-points) on 4 vCPUs (AMD EPYC), summing to 64 s.", "BoltzTraP2, band interpolation and Boltzmann transport (12 atoms, 8 bands, 3,381 irreducible k-points): 54 s on 32 vCPUs (AMD EPYC).", "Together these used 2.0 vCPU-hours."]}}